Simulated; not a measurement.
{"formula": "AlAs", "space_group": "P6_3mc", "property": "point defect", "of": {"defect": "Ge on As's site"}, "method": {"name": "r²SCAN supercell at one k-point, searched from several starting structures in PBEsol, corrected for its size, and set against HSE06's band edges", "program": "VASP 6.6.1, with our DFT code for the band edges and the permittivity, and pydefect 0.10.1 for the correction", "known_error": "Twenty-four acceptors' levels were 0.26 eV from measured ones on average, and mostly too deep; formation energies were 0.5 eV off for Schottky and Frenkel pairs, nearly all in halides, and a like calculation of neutral oxygen vacancies was 0.8 eV off."}, "notes": ["Charges from +3 to −1 were calculated, in a supercell of 48 atoms whose images lie 10.4 Å apart. There, at one mean-value k-point, away from Γ, VASP relaxed 16 defect structures with PBEsol, and then, with r²SCAN, the best at each charge that the defect held. A relaxation stops, often at its first step in the second functional, once it is predicted to gain under 4 meV more in the first or 8 meV in the second, and that gain is counted. One that runs out of steps may have up to 50 meV left. The size correction (after Kumagai and Oba) uses a static permittivity of 10.0 to 10.7 by axis.", "The remaining notes are on the crystal's structure and ground state.", "The gap in r²SCAN is typically 20 to 30% too narrow, by our tests."], "caution": "Some of these results are doubtful; see the notes after them.", "structure": {"cell": {"a": 4.007, "c": 6.586}, "sites": [["Al", "2b", "1/3", "2/3", 0], ["As", "2b", "1/3", "2/3", 0.3744]], "relaxed_in": "r²SCAN", "starting_structure": "a calculated one from the Alexandria database"}, "values": {"host_band_gap_eV": 2.39, "stable_charges": [0, -1], "transition_levels": [{"charges": "0/-1", "above_valence_band_eV": 0.23, "below_conduction_band_eV": 2.17, "kind": "probably a shallow acceptor"}], "formation_energy_with_fermi_level_at_valence_band_top_eV": {"0": 1.29, "-1": 1.51}, "formation_energy_with_fermi_level_in_mid_gap_eV": 0.32, "growth_for_these_energies": {"favours_the_defect": "most", "chemical_potentials_from_elements_at_0_K_eV": {"Ge": 0.0, "As": -1.24}, "in_equilibrium_with": ["elemental Al", "elemental Ge"]}, "unpaired_electrons": {"0": 1, "-1": 0}}, "ground_state": {"method": "r²SCAN", "program": "our DFT code", "energy_above_hull_meV_per_atom": 6, "magnetic_order": "none"}, "notes_on_the_results": {"notes": ["Aligned by the mean electrostatic potential, HSE06's valence-band top lies 0.22 eV below r²SCAN's, and its conduction-band bottom 0.05 eV above r²SCAN's, whose gap is 2.12 eV with the supercell's settings. Unless it is said below, a deep level stays put while those edges move, so its depth changes by that edge's shift.", "At a charge of 0 the hole has a wide orbital made of the band's own states, so that hole's energy is counted from the valence-band top, and moves with it from r²SCAN to HSE06.", "At a charge of −1, it has 4 Al at 2.42 Å, where As had 4 Al at 2.46 Å. At a charge of 0, with one unpaired electron, it has 4 Al at 2.43 to 2.51 Å, where As had 4 Al at 2.46 Å.", "The following capture's numbers are only for information, and aren't settled, since a carrier has a wide orbital, which so small a cell confines. At a charge of 0 the defect can capture an electron from the conduction-band bottom, which frees 2.17 eV. The atoms then move, by 1.3 amu^½ Å in mass-weighted distance, and give 0.15 eV to phonons, so the emission peaks at 2.02 eV. Of that relaxation, 0.04 eV is the correction for the cell's size, mostly for the ions' polarisation beyond it. The motion and its forces are only those within the cell. By the forces that set off that motion, the phonons' mean energy is 38 meV, and so the Huang–Rhys factor is 3.8. That makes the band 0.17 eV wide at half its height in the cold, and 0.22 eV at 300 K. The two states' parabolas cross 7.0 eV up, which is the classical barrier to capture without light. Any error in HSE06's gap passes into these energies.", "With the Fermi level at the valence-band top, the formation energy is 2.77 eV at a charge of +3, 1.97 eV at +2 and 1.47 eV at +1. By these runs those charges are never stable, and in a larger cell the defect may not keep them.", "With the Fermi level less than 0.88 eV below the conduction-band bottom its energy is below zero, so it would form until it had pushed the Fermi level back.", "The level (0/−1) is probably shallow, since nearly all of its depth is the correction for the cell's size. Only the nearest neighbours are listed, so longer bonds may be left out.", "The remaining notes are on the crystal's structure and ground state.", "The crystal lies 6 meV per atom above another structure of this formula, a measured one (COD 1540257) in space group F-43m."]}, "run_times": {"this_property": ["Our DFT code, r²SCAN single point (4 atoms, 144 k-points): 5 s on 4 vCPUs (Intel Xeon).", "Our DFT code, HSE06 single point with band energies (4 atoms, 144 k-points, bands at 1 k-point): 11 s on 16 vCPUs (Intel Xeon).", "Our DFT code, r²SCAN single point with band energies (4 atoms, 245 k-points, bands at 4 k-points): 6 s on 4 vCPUs (Intel Xeon).", "Our DFT code, r²SCAN DFPT Γ-point phonons, permittivity and Born charges with their ground state (4 atoms, 196 k-points, 600-point k-mesh for the density and further k-points of its own for the field's response): 38 s on 4 vCPUs (AMD EPYC).", "pydefect, finite-size charge corrections, 23 runs: 2 to 6 s each on 4 vCPUs, summing to 77 s.", "Its runs, timed or not, include those on the perfect crystal, and any on an element, but not those behind its hull of competing phases."]}}